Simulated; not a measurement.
{"material": "amorphous SiO₂/largely crystalline HfO₂ with an oxide layer of Ta, at 3.6×10¹⁴ cations/cm²", "family": "thinner and thicker dipole layers between amorphous silica and largely crystalline hafnia", "design": {"dopant": "Ta", "codopant": null, "share": 50, "cations": 4}, "added_cations_1e14_per_cm2": {"Ta": 3.63}, "method": "Learned potentials made this structure. NEP89 quenched the two films, and PET-MAD relaxed them, and then, with every mass set to 25 u, melted the middle of the stack at 5000 K, held it at 3200 K for 4.5 ps, cooled it to 1400 K in 9 ps and then to 100 K, and relaxed it. r²SCAN at 500 eV (PAW, Γ point, dipole correction) then relaxed it for up to 12 steps, towards 0.12 eV/Å. Atoms tagged 0 stayed where the potentials put them, and those tagged 2 moved as one body. The undoped stacks' and crystalline oxides' values were calculated beforehand in the DFT code, with the same PAW files. A threshold shift is the vacuum step of a blank, which is the same stack with a layer of HfO₂, less this stack's. The blank's layer has as many cations as this one. What HSE06 adds to the blank is taken from a blank with eight. No cell was tested for whether bonds still join the silica to the hafnia.", "check_against_measurements": "At this dose the method failed its check. With La, Al and Y, mean shifts from the blank were 0.165 V off, where predicting no shift gives 0.166, though the three came out in the measured order. From the stack with no layer, which wasn't the check's zero, they were 0.05 V off. The measured values were interpolated or scaled from other doses, and the other elements and quantities are unchecked at this one. Measured with Ta alone, in other stacks: about +0.1 V from a cap of unknown dose (Sato et al., VLSI Symposium 2008).", "limits": "There is no silicon channel, gate metal or fixed charge, and the layer was put at the interface by hand. The potentials have no explicit long-range electrostatics. PET-MAD's energies favour large dipoles more than r²SCAN's do, so it probably exaggerates differences between layers. The slab's free faces can set its gap. The melt's height is fixed by an assumed volume for each oxide, which the added thickness mostly repeats.", "note": "This is one small glass. Its step scatters from glass to glass by 0.6 to 1.2 V, depending on the layer, so only the mean of many is a prediction. A state's shares are as the DFT code divides it among the atoms, and another division would give other shares.", "zero_of_the_shifts": "The blank only adds HfO₂ to HfO₂, which should shift nothing, yet its vacuum step lies 0.21 ± 0.05 V from that of the stack with no layer, for an unknown cause. So the zero of these shifts is unsure by about that much, and those from the blank were mostly more negative than the measured ones.", "threshold_shift_of_all_cells_V": {"mean": -0.264, "standard_error": 0.068, "cells": 128, "mean_from_the_stack_with_no_layer": -0.051}, "r2SCAN": {"vacuum_step_hafnia_less_silica_eV": -0.457, "slab_gap_eV": 3.694, "highest_filled_state_shares": {"O": 0.93, "Si": 0.0, "Hf": 0.07, "Ta": 0.0}, "lowest_empty_state_shares": {"O": 0.37, "Si": 0.02, "Hf": 0.04, "Ta": 0.57}, "threshold_shift_V": -0.466, "largest_force_left_eV_per_angstrom": 0.094, "dopants": {"Ta": {"effective_coordination_number": 4.79, "oxygen_bond_angstrom": 1.924, "share_of_its_oxygens_on_Si": 0.39, "share_of_its_oxygens_on_Hf": 0.61}}, "Si_O_Si_bridges": 41, "oxygens_on_one_Si": 14, "O_O_bonds": 0}, "structure_from_the_learned_potentials": {"cell_angstrom": [10.5, 10.5, 29.0], "elements": "O O Si Si Si O O O Si O O Si O O Si O Si O Si Si O O O O O Si O Si O O O O Si O Si Si O O Si O O O O Si O O O O O O Si O O Si O O O O O O Si O Si O Si Si O O O Si Si O O O O O O O Hf O O Hf O Hf O Hf Hf O Hf O Hf Hf O O Hf O O O Hf O O O O O O Hf O O Hf O O Hf O O Hf O Hf O Hf O Hf Hf Hf O Hf O Hf O O O Hf O O O O O O O O O Hf O O Hf O O O O Ta O O O Ta O O O Ta Ta", "tags": "11100011100110011011101000011110000000100010011110101111001111101011100022111121112122111221121122212221122111211111211112212211121212112211111211111111111111", "positions_angstrom": [[5.641, 8.971, 11.164], [1.519, 1.78, 10.69], [0.488, 6.434, 11.416], [5.177, 0.056, 7.204], [10.236, 8.836, 7.589], [8.065, 0.122, 8.903], [3.798, 5.208, 13.217], [1.284, 0.431, 12.833], [5.021, 2.321, 11.096], [1.141, 4.42, 7.983], [4.697, 5.555, 6.023], [0.546, 3.819, 13.242], [7.313, 7.186, 12.184], [2.021, 5.082, 5.618], [1.091, 3.98, 6.417], [0.511, 7.915, 12.081], [6.226, 8.323, 12.555], [6.965, 6.523, 7.166], [9.099, 10.034, 10.007], [4.817, 4.841, 9.852], [1.269, 6.258, 9.979], [5.476, 10.496, 8.767], [7.754, 6.947, 9.432], [4.266, 1.364, 6.804], [8.49, 2.088, 7.174], [3.159, 6.142, 6.149], [2.283, 10.496, 5.833], [5.169, 10.268, 10.336], [0.776, 5.216, 12.472], [10.17, 2.668, 12.463], [4.819, 6.151, 10.852], [9.384, 10.019, 6.794], [2.674, 8.983, 6.347], [4.204, 9.258, 6.924], [2.622, 1.268, 6.817], [8.585, 3.684, 6.83], [8.774, 4.814, 8.01], [2.877, 6.382, 7.736], [2.747, 1.183, 9.857], [6.706, 0.15, 6.597], [2.934, 7.616, 5.465], [1.292, 8.655, 7.178], [7.568, 7.164, 15.226], [8.154, 0.487, 7.325], [1.854, 2.555, 6.238], [8.439, 8.94, 10.964], [3.232, 4.636, 9.578], [9.352, 1.375, 15.511], [5.611, 3.785, 10.838], [9.471, 7.399, 7.397], [3.808, 4.71, 14.752], [7.084, 4.106, 6.239], [5.12, 7.39, 13.27], [0.406, 1.366, 11.783], [3.975, 2.215, 9.847], [6.468, 9.463, 13.694], [10.009, 3.853, 5.984], [5.543, 4.683, 8.387], [5.988, 1.027, 11.001], [9.434, 6.238, 11.067], [8.276, 7.325, 10.905], [2.952, 7.552, 12.101], [9.109, 7.731, 15.006], [2.164, 1.002, 8.376], [4.151, 6.518, 12.299], [2.068, 5.464, 8.799], [2.004, 3.116, 13.095], [3.501, 10.35, 10.496], [4.27, 2.066, 12.491], [8.352, 6.4, 8.029], [6.032, 5.204, 6.913], [10.206, 9.215, 9.17], [9.376, 3.281, 21.89], [1.87, 10.142, 21.272], [5.289, 9.148, 18.893], [3.585, 10.275, 13.953], [9.711, 0.631, 11.003], [3.039, 7.96, 19.786], [3.313, 8.542, 21.72], [9.334, 0.133, 18.413], [7.648, 4.487, 19.791], [7.982, 0.021, 14.954], [9.955, 8.626, 23.535], [5.847, 3.694, 20.435], [1.901, 1.547, 23.197], [3.082, 1.506, 21.534], [1.879, 8.877, 13.104], [5.062, 5.7, 20.646], [3.678, 8.638, 17.854], [4.13, 3.324, 21.686], [8.687, 1.363, 21.686], [0.515, 0.054, 19.468], [0.08, 6.036, 17.686], [6.811, 4.698, 22.431], [5.902, 10.404, 20.57], [2.39, 6.995, 17.597], [9.767, 6.976, 21.649], [7.213, 7.689, 23.462], [5.938, 6.562, 22.51], [10.075, 1.825, 20.139], [9.881, 10.117, 21.395], [1.506, 3.498, 21.397], [1.982, 8.594, 23.35], [6.834, 1.877, 20.782], [0.207, 3.803, 14.841], [0.627, 6.868, 23.11], [1.724, 6.757, 21.412], [2.084, 1.699, 19.818], [6.114, 7.361, 19.577], [2.435, 5.06, 19.569], [1.893, 4.973, 23.42], [3.157, 1.385, 18.082], [1.843, 8.142, 14.893], [5.062, 5.303, 15.604], [8.734, 8.885, 18.075], [2.387, 3.312, 17.682], [8.72, 5.185, 21.651], [4.919, 3.789, 18.651], [0.786, 3.259, 19.364], [0.892, 1.447, 17.788], [1.166, 6.83, 19.357], [3.024, 5.118, 21.711], [0.513, 3.33, 23.091], [4.506, 1.18, 19.619], [8.383, 8.485, 22.057], [9.897, 1.365, 23.378], [1.019, 6.636, 15.922], [10.191, 5.047, 19.925], [2.31, 10.023, 18.379], [7.38, 10.279, 22.054], [3.538, 4.965, 17.886], [9.917, 5.156, 23.431], [7.558, 9.577, 16.544], [5.397, 8.333, 21.273], [7.446, 6.809, 21.057], [6.143, 0.904, 15.171], [3.943, 6.709, 22.772], [4.308, 10.466, 21.958], [2.568, 5.235, 15.684], [7.615, 6.944, 18.092], [8.82, 5.069, 18.237], [7.563, 8.991, 19.843], [5.051, 6.546, 17.969], [0.689, 10.215, 22.984], [9.924, 3.476, 17.648], [4.083, 0.087, 16.726], [9.091, 9.072, 14.113], [3.936, 3.092, 14.919], [0.225, 2.349, 16.214], [9.844, 8.127, 16.431], [10.042, 6.492, 14.581], [1.782, 1.574, 15.376], [6.419, 6.335, 16.446], [7.431, 4.827, 16.749], [0.044, 8.471, 19.194], [5.003, 8.243, 16.083], [3.0, 1.779, 13.887], [5.012, 9.925, 15.184]]}, "structure_after_r2SCAN": {"cell_angstrom": [10.5, 10.5, 29.0], "elements": "O O Si Si Si O O O Si O O Si O O Si O Si O Si Si O O O O O Si O Si O O O O Si O Si Si O O Si O O O O Si O O O O O O Si O O Si O O O O O O Si O Si O Si Si O O O Si Si O O O O O O O Hf O O Hf O Hf O Hf Hf O Hf O Hf Hf O O Hf O O O Hf O O O O O O Hf O O Hf O O Hf O O Hf O Hf O Hf O Hf Hf Hf O Hf O Hf O O O Hf O O O O O O O O O Hf O O Hf O O O O Ta O O O Ta O O O Ta Ta", "tags": "11100011100110011011101000011110000000100010011110101111001111101011100022111121112122111221121122212221122111211111211112212211121212112211111211111111111111", "positions_angstrom": [[5.657, 8.976, 11.111], [1.51, 1.814, 10.646], [0.506, 6.498, 11.37], [5.177, 0.056, 7.204], [10.236, 8.836, 7.589], [8.065, 0.122, 8.903], [3.822, 5.249, 13.108], [1.275, 0.488, 12.792], [5.045, 2.354, 11.06], [1.141, 4.42, 7.983], [4.697, 5.555, 6.023], [0.594, 3.885, 13.16], [7.302, 7.182, 12.169], [2.021, 5.082, 5.618], [1.091, 3.98, 6.417], [0.53, 7.992, 11.998], [6.24, 8.351, 12.51], [6.965, 6.523, 7.166], [9.1, 10.038, 10.007], [4.825, 4.87, 9.843], [1.25, 6.308, 9.916], [5.476, 10.496, 8.767], [7.757, 6.941, 9.428], [4.266, 1.364, 6.804], [8.49, 2.088, 7.174], [3.159, 6.142, 6.149], [2.283, 10.496, 5.833], [5.167, 10.288, 10.33], [0.848, 5.278, 12.4], [10.195, 2.739, 12.4], [4.863, 6.206, 10.792], [9.384, 10.019, 6.794], [2.674, 8.983, 6.347], [4.204, 9.258, 6.924], [2.622, 1.268, 6.817], [8.585, 3.684, 6.83], [8.774, 4.814, 8.01], [2.877, 6.382, 7.736], [2.755, 1.209, 9.849], [6.706, 0.15, 6.597], [2.934, 7.616, 5.465], [1.292, 8.655, 7.178], [7.596, 7.31, 15.094], [8.154, 0.487, 7.325], [1.854, 2.555, 6.238], [8.435, 8.941, 10.955], [3.229, 4.662, 9.607], [9.387, 1.508, 15.39], [5.634, 3.816, 10.812], [9.471, 7.399, 7.397], [3.845, 4.798, 14.654], [7.084, 4.106, 6.239], [5.102, 7.456, 13.219], [0.402, 1.412, 11.746], [3.99, 2.234, 9.816], [6.507, 9.519, 13.599], [10.009, 3.853, 5.984], [5.543, 4.683, 8.387], [5.996, 1.047, 10.977], [9.446, 6.265, 11.074], [8.273, 7.326, 10.9], [2.961, 7.597, 11.998], [9.135, 7.871, 14.873], [2.164, 1.002, 8.376], [4.161, 6.578, 12.222], [2.068, 5.464, 8.799], [2.043, 3.168, 13.029], [3.499, 10.382, 10.512], [4.305, 2.131, 12.456], [8.352, 6.4, 8.029], [6.032, 5.204, 6.913], [10.206, 9.215, 9.17], [9.423, 3.424, 21.747], [1.918, 10.285, 21.128], [5.321, 9.269, 18.748], [3.619, 10.352, 13.869], [9.7, 0.652, 10.993], [3.081, 8.099, 19.64], [3.36, 8.685, 21.576], [9.375, 0.279, 18.267], [7.676, 4.628, 19.641], [8.011, 0.178, 14.805], [10.002, 8.769, 23.391], [5.89, 3.82, 20.303], [1.948, 1.69, 23.053], [3.129, 1.649, 21.39], [1.915, 8.962, 12.998], [5.107, 5.842, 20.508], [3.702, 8.77, 17.729], [4.177, 3.467, 21.542], [8.735, 1.506, 21.542], [0.556, 0.188, 19.33], [0.103, 6.15, 17.548], [6.859, 4.841, 22.287], [5.95, 10.538, 20.426], [2.405, 7.13, 17.455], [9.814, 7.119, 21.505], [7.261, 7.832, 23.318], [5.985, 6.705, 22.366], [10.127, 1.962, 20.006], [9.928, 10.26, 21.251], [1.553, 3.641, 21.253], [2.029, 8.737, 23.206], [6.881, 2.019, 20.629], [0.256, 3.93, 14.756], [0.675, 7.011, 22.966], [1.772, 6.901, 21.268], [2.139, 1.857, 19.676], [6.142, 7.489, 19.442], [2.471, 5.21, 19.425], [1.941, 5.116, 23.276], [3.198, 1.53, 17.95], [1.872, 8.251, 14.78], [5.098, 5.414, 15.479], [8.763, 9.041, 17.938], [2.397, 3.454, 17.533], [8.768, 5.329, 21.507], [4.923, 3.916, 18.528], [0.82, 3.402, 19.241], [0.922, 1.587, 17.693], [1.183, 6.957, 19.226], [3.072, 5.262, 21.567], [0.56, 3.473, 22.947], [4.55, 1.312, 19.478], [8.431, 8.628, 21.913], [9.944, 1.508, 23.234], [1.035, 6.736, 15.792], [10.222, 5.202, 19.79], [2.354, 10.172, 18.234], [7.428, 10.422, 21.91], [3.561, 5.099, 17.75], [9.964, 5.299, 23.288], [7.588, 9.746, 16.394], [5.445, 8.477, 21.129], [7.493, 6.959, 20.909], [6.165, 1.036, 14.967], [3.99, 6.852, 22.628], [4.356, 10.609, 21.814], [2.6, 5.352, 15.551], [7.639, 7.089, 17.947], [8.834, 5.203, 18.089], [7.594, 9.142, 19.691], [5.077, 6.657, 17.846], [0.736, 10.358, 22.84], [9.934, 3.601, 17.533], [4.145, 0.218, 16.595], [9.129, 9.218, 13.992], [3.967, 3.184, 14.872], [0.244, 2.474, 16.126], [9.864, 8.249, 16.304], [10.066, 6.63, 14.437], [1.808, 1.663, 15.313], [6.446, 6.474, 16.313], [7.477, 4.965, 16.594], [0.076, 8.605, 19.043], [5.066, 8.339, 15.975], [3.042, 1.854, 13.855], [5.075, 10.024, 15.076]]}, "run_times": ["melt and quench of 2 cells with the learned potential PET-MAD, 64 runs (158 atoms): 1,997 to 5,531 s each on 4 vCPUs (AMD EPYC, Intel Xeon).", "r²SCAN relaxation, 128 runs (158 atoms): 118 to 1,079 s each on 16 vCPUs (AMD EPYC, Intel Xeon).", "HSE06 single point, 4 runs (158 atoms): 459 to 984 s each on 16 vCPUs (AMD EPYC, Intel Xeon)."]}